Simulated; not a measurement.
{"formula": "Cd3BeSe4", "space_group": "P-43m", "property": "point defect", "of": {"defect": "Be vacancy"}, "method": {"name": "r²SCAN+rVV10 supercell at one k-point, searched from several starting structures in PBEsol, corrected for its size, and set against HSE06's band edges", "program": "VASP 6.6.1, with our DFT code for the band edges and the permittivity, and pydefect 0.10.1 for the correction", "known_error": "This sort of defect wasn't checked systematically, but donors' levels deeper than 0.1 eV were 0.4 eV from measured ones on average, and anion vacancies' 0.6 eV, and localised holes were up to 0.8 eV too deep; formation energies were 0.5 eV off for Schottky and Frenkel pairs, nearly all in halides, and a like calculation of neutral oxygen vacancies was 0.8 eV off."}, "notes": ["Charges from +4 to −2 were calculated, in a supercell of 48 atoms whose images lie 10.1 Å apart. There, at one mean-value k-point, away from Γ, VASP relaxed 31 defect structures with PBEsol, and then, with r²SCAN+rVV10, the best at each charge that the defect held. A relaxation stops, often at its first step in the second functional, once it is predicted to gain under 4 meV more in the first or 8 meV in the second, and that gain is counted. One that runs out of steps may have up to 50 meV left. The size correction (after Kumagai and Oba) uses a static permittivity of 9.6.", "At a charge of 0 or above, the vacancy's holes can bond the anions around it in many ways. So further starting structures brought those anions together, or moved one towards the empty site. The most promising new structures, if any, were also relaxed in r²SCAN+rVV10, and count where it finds them clearly lower. A still lower one isn't ruled out.", "The remaining notes are on the crystal's structure and ground state.", "The gap in r²SCAN+rVV10 is typically 20 to 30% too narrow, by our tests."], "caution": "Some of these results are doubtful; see the notes after them.", "values": {"host_band_gap_eV": 2.12, "stable_charges": [2, -1, -2], "transition_levels": [{"charges": "+2/-1", "above_valence_band_eV": null, "below_conduction_band_eV": null}, {"charges": "-1/-2", "above_valence_band_eV": 0.94, "below_conduction_band_eV": 1.19, "kind": "hole localised at the defect"}], "formation_energy_with_fermi_level_at_valence_band_top_eV": {"+4": 2.09, "+3": 1.49, "+2": 1.32, "+1": 2.28, "0": 2.2, "-1": 2.43, "-2": 3.36}, "formation_energy_with_fermi_level_in_mid_gap_eV": 1.24, "growth_for_these_energies": {"favours_the_defect": "most", "chemical_potentials_from_elements_at_0_K_eV": {"Be": -1.89}, "in_equilibrium_with": ["the phases into which the crystal would decompose, in its place", "elemental Se", "solid BeSe from the Materials Project"]}, "opposite_growth": {"chemical_potentials_from_elements_at_0_K_eV": {"Be": -0.43}, "in_equilibrium_with": ["the phases into which the crystal would decompose, in its place", "elemental Cd", "solid BeSe from the Materials Project", "solid CdSe from the Materials Project"], "adds_to_formation_energy_eV": 1.45}, "unpaired_electrons": {"+2": 0, "-1": 1, "-2": 0}, "capture_of_a_carrier": {"charge_before": -1, "captures": "electron", "zero_phonon_line_eV": 1.19, "relaxation_energy_eV": 0.56, "mean_phonon_energy_meV": 16, "huang_rhys_factor": 36.1, "classical_barrier_to_nonradiative_capture_eV": 0.17, "emission_peak_if_radiative_eV": 0.62, "emission_width_at_300_K_eV": 0.41}}, "structure": {"cell": {"a": 5.855}, "sites": [["Cd", "3c", 0, 0.5, 0.5], ["Be", "1a", 0, 0, 0], ["Se", "4e", 0.2238, 0.2238, 0.2238]], "relaxed_in": "r²SCAN+rVV10", "starting_structure": "a calculated one from the Alexandria database"}, "ground_state": {"method": "r²SCAN+rVV10", "program": "our DFT code", "energy_above_hull_meV_per_atom": 37, "magnetic_order": "none"}, "notes_on_the_results": {"notes": ["Aligned by the mean electrostatic potential, HSE06's valence-band top lies 0.27 eV below r²SCAN+rVV10's, and its conduction-band bottom 0.22 eV above r²SCAN+rVV10's, whose gap is 1.63 eV with the supercell's settings. Unless it is said below, a deep level stays put while those edges move, so its depth changes by that edge's shift.", "The level (+2/−1) isn't settled, since if the localised hole comes out too deep, it comes out too near the valence band. The crossing (+2/−2) doesn't depend on that, and lies 0.51 eV above the valence-band top. At the level (−1/−2) the hole is localised on a single Se (one with 3 Cd neighbours). Its energy is taken from the orbital that it empties, in the distorted cell with that orbital filled, since r²SCAN would spread it out, and moves with the valence-band top from r²SCAN to HSE06.", "At a charge of −2, its 4 nearest Se (at first 2.27 Å away) move by under 0.05 Å on average. At a charge of +2, one Se atom nearby moves 2.9 Å, into the empty site, and then has 3 Se at 2.58 Å. At a charge of −1 the defect has the localised hole. 68% of its orbital is on one Se. The Se's 3 bonds to Cd, of 2.57 Å, lengthen by 0.08 Å. The Se moves 0.57 Å relative to those neighbours.", "At a charge of 0 it or the atoms near it can rearrange, but the best such structure that was found misses being stable by 0.14 eV where it comes nearest: its 4 nearest Se (at first 2.27 Å away) move by up to 0.1 Å outwards and 0.5 Å inwards, and two Se have formed a bond of 2.43 Å.", "These energies put the crystal 37 meV per atom above its competing phases of other formulas, so it is taken as level with them, which narrows the chemical potentials' range or fixes them.", "At a charge of −1 the defect can capture an electron from the conduction-band bottom, which frees 1.19 eV. The atoms then move, by 7.8 amu^½ Å in mass-weighted distance, and give 0.56 eV to phonons, so the emission peaks at 0.62 eV. Of that relaxation, 0.14 eV is the correction for the cell's size, mostly for the ions' polarisation beyond it. The motion and its forces are only those within the cell. By the forces that set off that motion, the phonons' mean energy is 16 meV, and so the Huang–Rhys factor is 36. That makes the band 0.22 eV wide at half its height in the cold, and 0.41 eV at 300 K. The two states' parabolas cross 0.17 eV up, which is the classical barrier to capture without light. Any error in HSE06's gap passes into these energies. Stiff modes rule the phonons' mean energy, so the Huang–Rhys factor is a lower bound. In our tests in GaN, this method's emission peaks were 0.15 to 0.9 eV too low.", "These numbers aren't settled, and are only for information. Counted from the valence-band top, the runs put the level (+2/−1) at 0.37 eV.", "With the Fermi level less than 0.44 eV below the conduction-band bottom its energy is below zero, so it would form until it had pushed the Fermi level back.", "The size correction reaches 2.4 eV, so the energy at a charge of +4 is less sure. At a charge of +2 it has in effect become Se on Be's site beside a vacancy of Se. No barrier to that change was calculated, so a plain vacancy may persist, with other levels. Only the nearest neighbours are listed, so longer bonds may be left out."]}, "run_times": {"this_property": ["Our DFT code, r²SCAN single point, 2 runs (8 atoms): 6 s (54 k-points) and 11 s (256 k-points) on 4 vCPUs (AMD EPYC).", "Our DFT code, r²SCAN single point with band energies, 2 runs (8 atoms, 54 k-points): 7 s (bands at 6 k-points) and 8 s (bands at 19 k-points) on 4 vCPUs (AMD EPYC).", "Our DFT code, HSE06 single point with band energies (8 atoms, 54 k-points, bands at 1 k-point): 24 s on 16 vCPUs (AMD EPYC).", "Our DFT code, r²SCAN single point with band energies (8 atoms, 5×5×5 k-mesh, bands at 4 k-points): 7 s on 4 vCPUs (AMD EPYC).", "Our DFT code, r²SCAN DFPT Γ-point phonons, permittivity and Born charges with their ground state (8 atoms, 5×5×5 k-mesh, further k-points of its own for the field's response): 39 s on 16 vCPUs (AMD EPYC).", "pydefect, finite-size charge corrections, 37 runs: 1 to 3 s each on 4 vCPUs (AMD EPYC), summing to 77 s.", "Its runs, timed or not, include those on the perfect crystal, and any on an element, but not those behind its hull of competing phases."]}}